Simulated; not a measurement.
{"formula": "C18H10ClN3O3", "space_group": "P-1", "property": "effective masses", "method": {"name": "r²SCAN+rVV10 without spin–orbit coupling or phonons, as the bare bands' conductivity masses, averaged over each edge's carriers at 300 K", "program": "The DFT code and BoltzTraP2 26.3.1", "known_error": "We have no test on crystals of molecules or on bands as narrow as its electrons', whose masses depend strongly on the functional, and whose real carriers often hop as small polarons."}, "notes": ["A carrier's mass is the harmonic mean over directions.", "The distance to the next band is the least at one k-point, among the states within 0.1 eV of the edge.", "A density-of-states mass gives the effective density of states at 300 K, and can lie under the conductivity mass where a band isn't parabolic.", "Values are capped at 50 mₑ. A heavier mass is only rough, and the interpolation's noise can make it far too light.", "Coordinates of k are in the reciprocal axes of the conventional cell.", "The remaining notes are on the crystal's structure and ground state.", "In a crystal of molecules, the gap in r²SCAN+rVV10 was typically 35 to 45% narrower than by G₀W₀ in our tests."], "caution": "Some of these results are doubtful; see the notes after them.", "structure": {"cell": {"a": 7.391, "b": 8.433, "c": 12.601, "alpha": 72.03, "beta": 87.98, "gamma": 82.68}, "sites": [["C", "2i", 0.0376, 0.0099, 0.3429], ["C", "2i", 0.1604, 0.98, 0.1263], ["C", "2i", 0.1906, 0.2556, 0.2715], ["C", "2i", 0.2077, 0.453, 0.5242], ["C", "2i", 0.2142, 0.072, 0.3031], ["C", "2i", 0.2146, 0.4492, 0.635], ["C", "2i", 0.2735, 0.5824, 0.4403], ["C", "2i", 0.2916, 0.5742, 0.6622], ["C", "2i", 0.3027, 0.0007, 0.2078], ["C", "2i", 0.335, 0.7235, 0.9432], ["C", "2i", 0.3497, 0.7069, 0.4679], ["C", "2i", 0.3511, 0.1594, 0.0229], ["C", "2i", 0.3606, 0.7019, 0.5791], ["C", "2i", 0.4086, 0.677, 0.0501], ["C", "2i", 0.4162, 0.8285, 0.851], ["C", "2i", 0.4273, 0.8465, 0.3808], ["C", "2i", 0.4239, 0.115, 0.1303], ["C", "2i", 0.4321, 0.2631, 0.9318], ["H", "2i", 0.1175, 0.0946, 0.9546], ["H", "2i", 0.148, 0.3559, 0.5027], ["H", "2i", 0.1573, 0.3503, 0.6992], ["H", "2i", 0.2649, 0.5862, 0.354], ["H", "2i", 0.2963, 0.5728, 0.7483], ["H", "2i", 0.3391, 0.5968, 0.1192], ["H", "2i", 0.3539, 0.8652, 0.769], ["H", "2i", 0.3769, 0.2943, 0.8485], ["H", "2i", 0.422, 0.7989, 0.5996], ["H", "2i", 0.4258, 0.1565, 0.6091], ["O", "2i", 0.0386, 0.8903, 0.1533], ["O", "2i", 0.3505, 0.0107, 0.3857], ["O", "2i", 0.3866, 0.8436, 0.2719], ["N", "2i", 0.1004, 0.0344, 0.6235], ["N", "2i", 0.1732, 0.4, 0.2465], ["N", "2i", 0.197, 0.0793, 0.0235], ["Cl", "2i", 0.134, 0.6485, 0.925]], "relaxed_in": "r²SCAN+rVV10", "starting_structure": "a measured one from the Crystallography Open Database"}, "values": {"electron_mass_mₑ": 7.6, "electron_masses_by_direction_mₑ": {"at 13° from a": 3.3, "at 20° from b": 11, "normal to the ab plane": "over 50"}, "electron_density_of_states_mass_mₑ": 6.5, "effective_density_of_conduction_states_at_300_K_per_cm3": 4.2e+20, "conduction_bottom_at": "zone-boundary point k = (0.5, 0.5, 0.5)", "distance_to_the_next_conduction_band_eV": 0.1, "hole_mass_mₑ": 2.3, "hole_masses_by_direction_mₑ": {"at 4° from [110]": 1.5, "at 3° from [1−10]": 1.6, "normal to the ab plane": "over 50"}, "hole_density_of_states_mass_mₑ": 3.0, "effective_density_of_valence_states_at_300_K_per_cm3": 1.3e+20, "valence_top_at": "zone-boundary point k = (0.5, 0, −0.5)", "distance_to_the_next_valence_band_eV": 0.22}, "ground_state": {"method": "r²SCAN+rVV10", "program": "dft", "energy_above_hull_meV_per_atom": 366, "magnetic_order": "none"}, "notes_on_the_results": {"notes": ["Electrons, whose edge lies at the zone-boundary point k = (0.5, 0.5, 0.5): 3.33 mₑ at 13° from a, 10.9 at 20° from b and 460 normal to the ab plane, with a harmonic mean of 7.62. Their density-of-states mass, with all bands and valleys, is 6.51 mₑ. At the edge's own wavevector, the next band lies 0.27 eV higher. Among the states within 0.1 eV of the edge, that vertical distance falls to about 0.10 eV.", "Holes, whose edge lies at the zone-boundary point k = (0.5, 0, −0.5): 1.52 mₑ at 4° from [110], 1.60 at 3° from [1−10] and 4800 normal to the ab plane, with a harmonic mean of 2.34. Their density-of-states mass, with all bands and valleys, is 3.00 mₑ. At the edge's own wavevector, the next band lies 0.31 eV lower. Among the states within 0.1 eV of the edge, that vertical distance falls to about 0.22 eV.", "HSE06 puts the conduction bottom at zone-boundary point k = (0.5, 0.5, 0), so the electrons' masses may differ from these."]}, "run_times": {"this_property": ["r²SCAN+rVV10 single point with band energies, 6 runs (70 atoms, 18 k-points): from 19 s (bands at 1 k-point) to 2.9 min (bands at 320 k-points) on 16 vCPUs, summing to 8.1 min.", "BoltzTraP2, band interpolation and Boltzmann transport (70 atoms, 6 bands, 378 irreducible k-points): 4 s on 4 vCPUs (AMD EPYC).", "Together these used 2.2 vCPU-hours."]}}